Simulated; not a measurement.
{"formula": "VPd8", "space_group": "I4/mmm", "property": "orbital make-up of the electronic states", "method": {"name": "r²SCAN, with Löwdin's projections of the states", "program": "our DFT code", "known_error": "In our tests on 61 crystals, our DFT code and VASP agreed within 0.05 eV on a centre and 1 point on a share nine times in ten, but another choice of orbitals often changes a share by 10 to 60% of itself, and typically moves a centre by 0.1 eV, or by 0.3 for an early metal's d and 0.7 for a metal's p."}, "notes": ["Our DFT code projects the states on free atoms' orbitals, made orthogonal by Löwdin's method, and our own script averages over energy, so counts and shares are approximate.", "The remaining notes are on the crystal's structure and ground state.", "r²SCAN can give a metal moments that are too large, or that the real one lacks, and can choose the wrong order."], "caution": "Some of these results are doubtful; see the notes after them.", "values": {"filled_shells": null, "shares_at_the_fermi_level_percent": null}, "structure": {"cell": {"a": 8.26, "c": 3.865}, "sites": [["V", "2a", 0, 0, 0], ["Pd", "8h", 0.3379, 0.3379, 0], ["Pd", "8i", 0.3287, 0, 0]], "relaxed_in": "r²SCAN", "starting_structure": "a calculated one from the Alexandria database"}, "ground_state": {"method": "r²SCAN", "program": "our DFT code", "energy_above_hull_meV_per_atom": 0, "magnetic_order": "antiferromagnetic", "kind_of_order_is_decided_in_this_method": false}, "notes_on_the_results": {"notes": ["A run for this analysis departs from the ground state's: a moment differs by 1.05 μB. So one of the two isn't converged, or they are in different states. For that reason its figures, which follow, don't count as the crystal's values. Filled states per atom, of the shells that this analysis covers, with their centre, and in brackets their mean energies around the 10% and the 90% mark: V 3d, 3.6 electrons at −2.44 eV (−4.78 to −0.55); Pd 4d, 9.3 electrons at −2.86 eV (−4.90 to −0.78). Energies are from the Fermi level, and states are counted down to −12 eV, or −17 for V 3d. A shell may have gaps between its marks, and a little weight in a distant band can pull either one far out.", "A run for this analysis departs from the ground state's: a moment differs by 1.05 μB. So one of the two isn't converged, or they are in different states. For that reason its figures, which follow, don't count as the crystal's values. States at the Fermi level, per eV and per atom of each element: V 3d 1.239 and Pd 4d 0.881. So the states there are 14% V 3d, 77% Pd 4d and 10% in other orbitals. All the states, of both spins, per eV and atom: 1.019 at the Fermi level. Below it they average 1.159 over 0.3 eV and 1.424 over 1.5 eV, and above it 0.795 and 0.829. Within 1.5 eV of the Fermi level, and averaged over about 0.1 eV, that density is highest (1.96) at −1.15 eV. It is lowest (0.27) at the upper end of that range.", "The remaining notes are on the crystal's structure and ground state.", "The magnetic order is undecided, since the lowest states are too close to rank with confidence."]}, "run_times": {"this_property": ["Our DFT code, r²SCAN single point with density of states, 4 runs (18 atoms, 1,210-point k-mesh for the density of states, spin-polarised): from 2.2 min (180 k-points) to 4.3 min (648 k-points) on 16 vCPUs (AMD EPYC), summing to 13 min."]}}